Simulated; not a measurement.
{"formula": "Rb2KZrOF5", "space_group": "I4mm", "property": "relaxed structure and formation energy", "method": {"name": "r²SCAN", "program": "dft", "known_error": "On oxides and halides in our tests, it missed measured formation enthalpies by 0.07 eV per atom and volumes by 1% on average. Its competing phases and elements may have used any of our builds. Put on one zero, their energies agreed within 0.13 meV per atom in nine of ten, but about one magnetic run in fifty ended in another state."}, "notes": ["A learned potential took the relaxation's first steps, and DFT finished it. No distortion of lower symmetry was looked for, except any that an order of spins or orbitals brings, so the crystal may be unstable against one.", "The hull is built from a list of measured and predicted phases of these elements, in the same method. Most of those were relaxed by a learned potential and then loosely by DFT, which in a few left the potential's cell as it was.", "In our tests the cohesive energies of 22 transition metals missed by 0.4 eV per atom on average, and a compound carries its elements' errors in proportion.", "A label such as F1 counts that element's sites, in the structure's order.", "Our list of phases has no other structure of this formula, so none was compared.", "The relaxed crystal is itself among the listed phases, one from the Materials Project.", "The gap of a halide in r²SCAN is typically 25 to 35% too narrow, by our tests."], "values": {"formation_energy_eV_per_atom": -3.349, "energy_above_hull_meV_per_atom": 32, "cohesive_energy_eV_per_atom": 4.88, "band_gap_eV": 5.32, "gap_is_direct": false, "least_direct_gap_eV": 5.35, "density_g_per_cm3": 3.57, "volume_Å3_per_atom": 19.17, "magnetic_order": "none", "dimensions_of_bonding": 3, "is_polar": true, "nearest_neighbours_Å": {"Zr–O": 1.86, "Zr–F": 2.06, "K–F": 2.51, "Rb–F": 3.07}, "neighbours": {"Rb": "10 F (4 at 3.07, 2 at 3.22 and 4 at 3.45 Å) and 2 O at 3.25 Å [RbF₁₀O₂ cuboctahedron]", "K": "5 F (4 at 2.51 and 1 at 2.56 Å) and 1 O at 2.61 Å [KF₅O octahedron]", "Zr": "1 O at 1.86 Å and 5 F (4 at 2.06 and 1 at 2.21 Å) [ZrOF₅ octahedron, uneven bonds, angles 83 to 97°]", "O": "1 Zr at 1.86 Å, 1 K at 2.61 Å and 4 Rb at 3.25 Å", "F1": "1 Zr at 2.21 Å, 1 K at 2.56 Å and 4 Rb at 3.22 Å", "F2": "1 Zr at 2.06 Å, 1 K at 2.51 Å and 4 Rb (2 at 3.07 and 2 at 3.45 Å)"}, "shortest_distances_of_other_pairs_Å": {"Rb–K": 3.88, "Rb–Zr": 3.96}, "lowest_mixture_of_other_formulas": [{"formula": "K3ZrF7", "space_group": "I4_1/a", "share_of_atoms": 0.367, "formation_energy_eV_per_atom": -3.573, "structure_is_by_analogy": true}, {"formula": "RbF", "space_group": "Fm-3m", "share_of_atoms": 0.3, "formation_energy_eV_per_atom": -2.87, "structure_is_from": "the Materials Project"}, {"formula": "Rb3ZrF7", "space_group": "Cm", "share_of_atoms": 0.183, "formation_energy_eV_per_atom": -3.538, "structure_is_by_analogy": true}, {"formula": "ZrO2", "space_group": "P2_1/c", "share_of_atoms": 0.15, "formation_energy_eV_per_atom": -3.742, "structure_is_from": "the Materials Project"}], "energy_above_that_mixture_meV_per_atom": 32}, "structure": {"cell": {"a": 6.44, "c": 9.246}, "sites": [["Rb", "4b", 0, 0.5, 0], ["K", "2a", 0, 0, 0.2339], ["Zr", "2a", 0, 0, 0.7499], ["O", "2a", 0, 0, 0.9513], ["F", "2a", 0, 0, 0.5107], ["F", "8c", 0.2245, 0.2245, 0.7212]], "relaxed_in": "r²SCAN", "before_relaxation": {"source": "a calculated one from the Materials Project", "space_group": "I4mm", "cell": {"a": 6.57, "c": 9.382}, "sites": [["Rb", "4b", 0, 0.5, 0], ["K", "2a", 0, 0, 0.2449], ["Zr", "2a", 0, 0, 0.7651], ["O", "2a", 0, 0, 0.9662], ["F", "2a", 0, 0, 0.5257], ["F", "8c", 0.2241, 0.2241, 0.7411]]}}, "notes_on_the_results": {"notes": ["The formation energy is relative to bcc Rb, bcc K, ω-Zr (lower in r²SCAN than its usual form), O₂ molecules and F₂ molecules.", "No moments survive from a start with parallel spins.", "The band gap is indirect, from the zone-boundary point k = (0, 0, 1) to Γ. The least direct gap lies at Γ. Here k is in the reciprocal axes of the conventional cell."]}, "run_times": {"relaxation_and_ground_state": ["r²SCAN single point, 2 runs (10 atoms): 12 s (200 k-points) and 17 s (75 k-points, spin-polarised) on 4 vCPUs (Intel Xeon).", "r²SCAN relaxation (10 atoms, 75 k-points, 4 steps): 9 s on 4 vCPUs (Intel Xeon).", "r²SCAN single point with band energies, 2 runs (10 atoms, 75 k-points): 9 s (bands at 13 k-points) and 17 s (bands at 59 k-points) on 4 vCPUs (Intel Xeon).", "Together these used 4.3 vCPU-minutes."]}}